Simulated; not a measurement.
{"material": "amorphous Nb₀.₅Y₀.₅O₁.₇₁N₀.₁₉ on AlGaAs₂", "family": "amorphous insulators on silicon, germanium and other cubic channels", "design": {"channel": "AlGaAs2", "host": "Y", "guest": "Nb", "share": 0.5, "nitrogen": 0.1}, "what": "one cell of amorphous Nb₀.₅Y₀.₅O₁.₇₁N₀.₁₉", "formula": "Nb17Y17N6O59", "method": "Quenched from the melt with the learned potential PET-MAD, which also gave the vibrations, and relaxed with its cell in r²SCAN (our DFT code). The gap with vibrations is from one snapshot, so its difference from the gap at rest is noisy. A gap is at Γ. It passes over one filled level for every 20 anions, and up to as many empty ones that are spread over fewer than ten atoms. The optical permittivity is from r²SCAN in VASP.", "check_against_measurements": {"summary": "This method failed its check, against internal photoemission from one group on 12 channels and photoemission from seven groups on silicon. Between channels, a change in the insulator's conduction edge over the channel's valence edge was 0.68 eV off (root mean square), where 0.5 was allowed and predicting no change gives 0.70. A change of insulator was 0.69 eV off for electrons, against 0.64, and 0.87 for holes, against 0.92. Without silica, both were about twice as far off as predicting no change. Against internal photoemission, the conduction edges of insulators other than silica lay 0.5 eV too low on silicon, on average, and 0.5 eV too high on germanium. Barriers for holes were 0.7 eV too high on average, and Al₂O₃'s and HfO₂'s on silicon 0.9 to 2.3 eV too high. Nine of the alloy channels weren't compared, SiGe among them. The channel's gap, which the barrier for electrons subtracts, is unchecked, as are the density, the permittivity and the bonds.", "properties": {}}, "caveats": ["By our own rule, a cell is partly crystallised if its cations' strongest Bragg peak is over half a perfect crystal's. Glassy ones have 0.15 to 0.4 of it, and some lie between.", "The hybrid's gaps of these glasses can miss those of real films by about 2 eV either way. Silica's is 9.9 eV against a measured 8.9 (Afanas'ev and Stesmans, 2000)."], "quench_ps": 13.8, "partly_crystallised": false, "gap_ev": {"r2scan": 3.432, "hse06": 4.324, "dielectric_dependent_pbe0": 4.83, "dielectric_dependent_pbe0_with_vibrations": 4.591}, "cations": {"Nb": {"anions_around": 5.529, "median_bond_angstrom": 1.96}, "Y": {"anions_around": 7.118, "median_bond_angstrom": 2.329}}, "largest_force_left_ev_angstrom": 0.042, "structure_from_learned_potential": {"lattice_angstrom": [[11.216, 0.0, 0.0], [0.0, 11.216, 0.0], [0.0, 0.0, 11.216]], "sites_fractional": [["O", 0.887, 0.543, 0.9336], ["Nb", 0.1659, 0.0339, 0.6768], ["Nb", 0.6418, 0.5225, 0.2442], ["O", 0.6809, 0.4571, 0.8533], ["O", 0.5819, 0.893, 0.5617], ["O", 0.7158, 0.9078, 0.7967], ["O", 0.308, 0.6014, 0.6831], ["Nb", 0.8313, 0.2138, 0.6916], ["O", 0.8356, 0.4898, 0.6354], ["O", 0.9885, 0.3528, 0.0455], ["Y", 0.4193, 0.0258, 0.5286], ["O", 0.9991, 0.8849, 0.4453], ["O", 0.5778, 0.3731, 0.3693], ["O", 0.6039, 0.8219, 0.3151], ["N", 0.1884, 0.3224, 0.8854], ["Y", 0.4747, 0.2123, 0.7677], ["O", 0.8311, 0.1722, 0.0057], ["O", 0.6691, 0.1047, 0.1595], ["Y", 0.7908, 0.3694, 0.9949], ["O", 0.7973, 0.0521, 0.5595], ["O", 0.5832, 0.0756, 0.4038], ["Nb", 0.6975, 0.9699, 0.4611], ["O", 0.2707, 0.6675, 0.3349], ["O", 0.5767, 0.5022, 0.6081], ["Y", 0.0228, 0.187, 0.9169], ["O", 0.6747, 0.2185, 0.7338], ["O", 0.4274, 0.0589, 0.1702], ["N", 0.3357, 0.449, 0.4666], ["Y", 0.5147, 0.5559, 0.7942], ["O", 0.2036, 0.4475, 0.0973], ["Nb", 0.9608, 0.7543, 0.5466], ["Y", 0.5325, 0.2146, 0.2496], ["O", 0.6637, 0.3846, 0.1498], ["O", 0.2707, 0.9154, 0.6215], ["O", 0.0357, 0.774, 0.9216], ["O", 0.6942, 0.6665, 0.7556], ["O", 0.874, 0.2671, 0.5308], ["Nb", 0.8088, 0.5531, 0.7819], ["O", 0.4821, 0.0219, 0.7327], ["O", 0.923, 0.7055, 0.7073], ["O", 0.4962, 0.7436, 0.7217], ["Y", 0.2162, 0.2618, 0.4918], ["Nb", 0.299, 0.6147, 0.5157], ["O", 0.3966, 0.3975, 0.7511], ["O", 0.1468, 0.7111, 0.5417], ["Y", 0.9564, 0.0821, 0.427], ["Nb", 0.4967, 0.3945, 0.512], ["O", 0.2976, 0.1483, 0.6388], ["Y", 0.1563, 0.8374, 0.3434], ["Y", 0.8197, 0.7713, 0.2745], ["O", 0.716, 0.5672, 0.3929], ["Nb", 0.2249, 0.4317, 0.7635], ["O", 0.9112, 0.4159, 0.263], ["O", 0.4886, 0.2425, 0.5658], ["Y", 0.8723, 0.451, 0.4519], ["Y", 0.1705, 0.7479, 0.7481], ["O", 0.0783, 0.1347, 0.5703], ["N", 0.1878, 0.1868, 0.1199], ["O", 0.2905, 0.8269, 0.8769], ["O", 0.9527, 0.6327, 0.4363], ["Y", 0.5753, 0.9285, 0.1276], ["Nb", 0.0789, 0.8565, 0.0677], ["O", 0.14, 0.5664, 0.8304], ["Y", 0.9074, 0.8984, 0.8247], ["N", 0.4488, 0.6834, 0.4832], ["Nb", 0.8315, 0.0636, 0.133], ["O", 0.2062, 0.7015, 0.0664], ["Y", 0.0684, 0.5586, 0.0045], ["Nb", 0.4437, 0.76, 0.3283], ["O", 0.4846, 0.5827, 0.252], ["Nb", 0.2679, 0.0805, 0.2306], ["Nb", 0.5549, 0.8832, 0.7874], ["Nb", 0.2898, 0.2964, 0.033], ["N", 0.0072, 0.7843, 0.1932], ["O", 0.9772, 0.9919, 0.0193], ["O", 0.5163, 0.8625, 0.9513], ["O", 0.4264, 0.7947, 0.1542], ["Nb", 0.3553, 0.746, 0.0029], ["O", 0.3978, 0.3369, 0.1692], ["O", 0.2113, 0.9258, 0.158], ["Y", 0.3023, 0.4796, 0.2563], ["O", 0.7727, 0.8999, 0.1106], ["N", 0.9407, 0.1611, 0.236], ["O", 0.1493, 0.044, 0.3508], ["O", 0.4166, 0.6033, 0.9555], ["Nb", 0.0231, 0.3072, 0.2072], ["O", 0.8088, 0.9735, 0.3262], ["O", 0.7918, 0.7966, 0.4954], ["O", 0.8949, 0.3173, 0.8089], ["O", 0.3491, 0.1675, 0.3645], ["O", 0.9144, 0.0898, 0.7729], ["O", 0.4175, 0.2289, 0.952], ["O", 0.0435, 0.8935, 0.6806], ["Y", 0.6355, 0.6932, 0.5618], ["O", 0.1475, 0.3893, 0.6274], ["O", 0.7255, 0.6352, 0.1623], ["O", 0.3568, 0.8978, 0.3706], ["O", 0.1535, 0.0599, 0.8368], ["O", 0.1411, 0.3462, 0.3271]]}, "structure_after_r2scan": {"lattice_angstrom": [[11.088, 0.232, 0.102], [0.232, 11.05, 0.207], [0.102, 0.207, 11.195]], "sites_fractional": [["O", 0.8853, 0.5385, 0.9019], ["Nb", 0.1551, 0.0401, 0.6821], ["Nb", 0.6731, 0.5101, 0.2323], ["O", 0.6694, 0.4801, 0.8457], ["O", 0.5914, 0.8739, 0.5718], ["O", 0.7182, 0.9066, 0.8187], ["O", 0.3215, 0.5825, 0.666], ["Nb", 0.8279, 0.1999, 0.7], ["O", 0.8131, 0.5237, 0.6254], ["O", 0.9636, 0.3567, 0.0409], ["Y", 0.4214, 0.0282, 0.5206], ["O", 0.0048, 0.9019, 0.4772], ["O", 0.6034, 0.3622, 0.3602], ["O", 0.6139, 0.8181, 0.3125], ["N", 0.176, 0.359, 0.9084], ["Y", 0.4691, 0.1991, 0.7607], ["O", 0.8297, 0.1615, 0.9964], ["O", 0.6716, 0.1029, 0.1565], ["Y", 0.7783, 0.3596, 0.9678], ["O", 0.796, 0.0487, 0.5656], ["O", 0.5879, 0.066, 0.4006], ["Nb", 0.7092, 0.9629, 0.4639], ["O", 0.2801, 0.6744, 0.3256], ["O", 0.5709, 0.4874, 0.6044], ["Y", 0.0242, 0.1837, 0.9298], ["O", 0.6726, 0.2117, 0.7614], ["O", 0.4317, 0.0637, 0.1671], ["N", 0.3412, 0.4363, 0.4469], ["Y", 0.4923, 0.5524, 0.7892], ["O", 0.1427, 0.4453, 0.1611], ["Nb", 0.9706, 0.7589, 0.5601], ["Y", 0.5335, 0.2195, 0.2381], ["O", 0.6595, 0.3784, 0.1297], ["O", 0.2735, 0.9236, 0.6149], ["O", 0.0037, 0.7458, 0.9714], ["O", 0.646, 0.6919, 0.7354], ["O", 0.8494, 0.2715, 0.5437], ["Nb", 0.7909, 0.5828, 0.773], ["O", 0.4897, 0.0083, 0.7224], ["O", 0.8904, 0.7298, 0.7162], ["O", 0.4256, 0.7493, 0.7965], ["Y", 0.2134, 0.2653, 0.4842], ["Nb", 0.3048, 0.6002, 0.4921], ["O", 0.3875, 0.3866, 0.7731], ["O", 0.16, 0.7152, 0.5408], ["Y", 0.9566, 0.1079, 0.4217], ["Nb", 0.5074, 0.3867, 0.4956], ["O", 0.2957, 0.1503, 0.6296], ["Y", 0.1623, 0.85, 0.3632], ["Y", 0.8273, 0.7611, 0.2712], ["O", 0.7368, 0.5705, 0.3833], ["Nb", 0.2184, 0.4436, 0.7592], ["O", 0.8727, 0.4239, 0.2587], ["O", 0.4992, 0.2353, 0.5624], ["Y", 0.8981, 0.4458, 0.457], ["Y", 0.2303, 0.7607, 0.7297], ["O", 0.0675, 0.1442, 0.5782], ["N", 0.1846, 0.1878, 0.1202], ["O", 0.2428, 0.845, 0.9147], ["O", 0.9726, 0.6305, 0.4599], ["Y", 0.5825, 0.9312, 0.1186], ["Nb", 0.0937, 0.8329, 0.0839], ["O", 0.1457, 0.5906, 0.8149], ["Y", 0.9156, 0.8882, 0.853], ["N", 0.4555, 0.6723, 0.4748], ["Nb", 0.8403, 0.0581, 0.1333], ["O", 0.2187, 0.6846, 0.076], ["Y", 0.0622, 0.5435, 0.9912], ["Nb", 0.4542, 0.7596, 0.3195], ["O", 0.5132, 0.5808, 0.2468], ["Nb", 0.2697, 0.0788, 0.2303], ["Nb", 0.5706, 0.8664, 0.7726], ["Nb", 0.2929, 0.2821, 0.0219], ["N", 0.0226, 0.7918, 0.226], ["O", 0.9946, 0.9848, 0.0241], ["O", 0.5178, 0.8697, 0.9464], ["O", 0.4312, 0.7877, 0.1442], ["Nb", 0.374, 0.7605, 0.9799], ["O", 0.3933, 0.354, 0.1336], ["O", 0.2174, 0.9262, 0.1725], ["Y", 0.3199, 0.5389, 0.1779], ["O", 0.781, 0.8922, 0.1124], ["N", 0.9421, 0.1654, 0.2189], ["O", 0.1547, 0.0565, 0.3641], ["O", 0.4095, 0.5911, 0.9757], ["Nb", 0.0072, 0.3276, 0.2078], ["O", 0.8187, 0.98, 0.327], ["O", 0.8026, 0.7929, 0.4834], ["O", 0.8968, 0.3082, 0.8002], ["O", 0.3528, 0.1758, 0.3562], ["O", 0.9303, 0.0765, 0.7774], ["O", 0.4025, 0.1861, 0.9439], ["O", 0.0649, 0.881, 0.7125], ["Y", 0.6527, 0.6699, 0.5326], ["O", 0.1427, 0.3978, 0.6259], ["O", 0.7487, 0.6278, 0.1461], ["O", 0.3683, 0.9009, 0.3679], ["O", 0.1717, 0.0922, 0.8318], ["O", 0.0497, 0.3158, 0.381]]}, "run_times": ["r²SCAN and HSE06 on the channel's crystal in our DFT code (8 atoms): 41 s on 16 vCPUs (AMD EPYC).", "melt, quench and vibrations of the glass with PET-MAD, 6 runs (99 atoms): 1,656 to 3,267 s each on 4 vCPUs (AMD EPYC).", "r²SCAN relaxation of the glass in our DFT code, 6 runs (99 atoms): 288 to 817 s each on 16 vCPUs (AMD EPYC, Intel Xeon).", "levels of the glass in our DFT code, once with HSE06 and twice with dielectric-dependent PBE0, 6 runs (99 atoms): 209 to 540 s each on 16 vCPUs (AMD EPYC, Intel Xeon).", "melt and quench of the insulator on the channel with PET-MAD, 10 runs (227 atoms): 966 to 1,343 s each on 16 vCPUs (AMD EPYC).", "r²SCAN relaxation of the stack in our DFT code, 10 runs (227 atoms): 185 to 435 s each on 16 vCPUs (AMD EPYC, Intel Xeon)."]}